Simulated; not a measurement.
{"formula": "CaIr2Ge2", "space_group": "I4/mmm", "property": "Seebeck coefficient against doping and temperature", "of": {"carriers": "electrons"}, "method": {"name": "Boltzmann equation at a constant relaxation time, on r²SCAN's bands with spin–orbit coupling", "program": "The DFT code and BoltzTraP2 26.3.1", "known_error": "In our tests on six undoped semimetals at 300 K, it had the wrong sign in four, and missed the measured coefficients by 9 to 177 μV/K. In later tests with the DFT code on ScAs and WSi₂, whose bands overlap by over 1 eV, it had the right signs, and missed their small coefficients by up to 7 μV/K. Our only test on a doped crystal whose bands overlap by over 0.1 eV in r²SCAN was Cu₃SbSe₄, which is really a semiconductor, and there it missed measured coefficients by up to 340 μV/K."}, "notes": ["Each mass is that of one parabolic band with as many electrons and the same conductivity or Seebeck coefficient. Those are of the electrons alone, and count the undoped crystal's own among them.", "The values without an axis are for grains of all orientations side by side.", "While one sign of carrier conducts, the coefficient depends on how the relaxation time changes with energy, and not on its length. The second set of values has scattering in proportion to the density of states, which in doped crystals missed measurements by more, nearly always falling short, and sometimes had the wrong sign. Among undoped semimetals it had the measured sign in CoSi, NbP, NbAs, TaAs and ScAs, but on r²SCAN's bands not in Fe₂VAl.", "Doping only moves the Fermi level in the static crystal's bands, which is crude at 10²¹ per cm³. Phonon drag and polarons are left out, and whether the crystal can be so doped or so heated isn't calculated."], "caution": "Some of these results are doubtful; see the notes after them.", "values": {"net_doping_per_cm3": [1e+18, 1e+19, 1e+20, 1e+21], "seebeck_coefficient_microvolt_per_K": {"300 K": [-1, -1, -1, -1], "600 K": [-1, -1, -1, -1], "900 K": [-2, -2, -2, -2]}, "seebeck_coefficient_with_scattering_by_density_of_states_microvolt_per_K": {"300 K": [-1, -1, -1, 1], "600 K": [-1, -1, -1, 1], "900 K": [-3, -3, -2, 1]}, "seebeck_coefficient_by_axis_microvolt_per_K": {"a": {"300 K": [-1, -1, -1, -1], "600 K": [-2, -2, -2, -1], "900 K": [-2, -2, -2, -1]}, "c": {"300 K": [0, 0, 0, 0], "600 K": [-1, -1, -1, -1], "900 K": [-2, -2, -2, -3]}}, "conductivity_over_relaxation_time_1e18_per_ohm_m_s": {"300 K": [360, 360, 360, 360], "600 K": [360, 360, 360, 360], "900 K": [360, 360, 360, 360]}, "conductivity_over_relaxation_time_by_axis_1e18_per_ohm_m_s": {"a": {"300 K": [290, 290, 290, 290], "600 K": [290, 290, 290, 290], "900 K": [290, 290, 290, 290]}, "c": {"300 K": [500, 500, 500, 500], "600 K": [500, 500, 500, 500], "900 K": [500, 500, 500, 500]}}, "undoped_seebeck_coefficient_microvolt_per_K": {"300 K": -1, "600 K": -1, "900 K": -2}, "undoped_seebeck_coefficient_with_scattering_by_density_of_states_microvolt_per_K": {"300 K": -1, "600 K": -1, "900 K": -3}, "undoped_seebeck_coefficient_by_axis_microvolt_per_K": {"a": {"300 K": -1, "600 K": -2, "900 K": -2}, "c": {"300 K": 0, "600 K": -1, "900 K": -2}}, "undoped_conductivity_over_relaxation_time_1e18_per_ohm_m_s": {"300 K": 360, "600 K": 360, "900 K": 360}, "undoped_conductivity_over_relaxation_time_by_axis_1e18_per_ohm_m_s": {"a": {"300 K": 290, "600 K": 290, "900 K": 290}, "c": {"300 K": 500, "600 K": 500, "900 K": 500}}, "undoped_carriers_of_each_sign_per_cm3": {"300 K": 4.5e+21, "600 K": 4.5e+21, "900 K": 4.6e+21}, "fermi_level_above_the_conduction_band_bottom_eV": {"300 K": [1.16, 1.16, 1.16, 1.23], "600 K": [1.16, 1.16, 1.16, 1.23], "900 K": [1.16, 1.16, 1.16, 1.23]}, "conductivity_mass_in_electron_masses": {"300 K": [0.8, 0.8, 0.81, 0.84], "600 K": [0.81, 0.81, 0.81, 0.85], "900 K": [0.81, 0.81, 0.82, 0.85]}, "seebeck_mass_in_electron_masses": {"300 K": [0.62, 0.62, 0.63, 0.66], "600 K": [0.64, 0.64, 0.64, 0.68], "900 K": [0.65, 0.65, 0.66, 0.69]}, "highest_power_factor_over_relaxation_time_1e10_W_per_m_K2_s": {"300 K": 0.016, "600 K": 0.078, "900 K": 0.2}, "doping_at_that_power_factor_per_cm3": {"300 K": 1e+17, "600 K": 1e+17, "900 K": 1e+17}, "seebeck_coefficient_at_that_power_factor_microvolt_per_K": {"300 K": -1, "600 K": -1, "900 K": -2}, "overlap_of_these_bands_eV": 2.15}, "structure": {"cell": {"a": 4.16, "c": 10.355}, "sites": [["Ca", "2a", 0, 0, 0], ["Ir", "4d", 0, 0.5, 0.25], ["Ge", "4e", 0, 0, 0.375]], "relaxed_in": "r²SCAN", "starting_structure": "a calculated one from the Materials Project"}, "ground_state": {"method": "r²SCAN", "program": "dft", "energy_above_hull_meV_per_atom": 0, "magnetic_order": "none"}, "notes_on_the_results": {"notes": ["The undoped crystal's own electrons and holes change the coefficient by 10 μV/K or more up to 10²¹ per cm³ at 300 K, up to 10²¹ at 600 K and up to 10²¹ at 900 K, and the second set's often at heavier doping and lower temperature too. Those values hang on the overlap, and on giving electrons and holes the same relaxation time.", "The bands have an overlap of 2.15 eV, against an overlap of 2.36 eV without spin–orbit coupling. A narrow gap or an overlap can change much with the method, and these results with it.", "Within 0.3 eV of their bottom, the conduction bands have minima at the zone-boundary point k = (0.5, 0.5, 0.5) (2 valleys). Here k is in the reciprocal axes of the conventional cell. Valleys with a barrier of under 15 meV between them count as one.", "BoltzTraP2 interpolated the bands from 821 k-points that symmetry leaves distinct, and misses further points in and around the overlap by about 6 meV.", "If the real crystal has a gap, even HSE06 may leave it too narrow or closed, since the structure was relaxed without one, which can move the bonds that set it.", "The undoped values hang on the overlap, and the coefficient above all on the assumption that electrons and holes have the same relaxation time.", "The highest power factor is sought among the dopings of 10¹⁷ to 10²¹ per cm³ that give the coefficient the carriers' own sign, and leave the Fermi level within 0.5 eV of the overlap. At 300, 600 and 900 K it is still rising at one of those limits. At 300, 600 and 900 K its coefficient is under 100 μV/K in size, so the carriers' own conduction of heat would leave a poor thermoelectric."]}, "run_times": {"this_property": ["r²SCAN+SOC single point with band energies, 4 runs (5 atoms, 576 k-points): from 12 s (bands at 60 k-points) to 30 s (bands at 270 k-points) on 16 vCPUs (AMD EPYC), summing to 86 s.", "BoltzTraP2, band interpolation and Boltzmann transport (5 atoms, 8 bands, 821 irreducible k-points): 45 s on 4 vCPUs (AMD EPYC).", "BoltzTraP2, band interpolation and search for valleys (5 atoms, 8 bands, 821 irreducible k-points): 36 s on 4 vCPUs (AMD EPYC).", "Together these used 28 vCPU-minutes."]}}